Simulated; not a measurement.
{"material": "amorphous Zr₇₀Pb₃₀ oxide", "family": "optical oxide films and glasses", "design": {"base": "Zr", "second": "Pb", "second_percent": 30, "third": null, "third_percent": 0, "fourth": null, "fourth_percent": 0}, "nominal_atomic_percent": {"O": 62.96, "Pb": 11.11, "Zr": 25.93}, "method": "One cell of this glass, which learned potentials quenched from the melt and DFT then relaxed. One cell's values scatter about the glass's. Springs kept the hot anions from pairing. So fast a quench leaves more disorder than a real glass has, and the composition may really crystallise or unmix. VASP then calculated the cells in r²SCAN+rVV10 at one k-point, without spin. A learned potential proposes how the ions follow a strain or a field, and directions in which it slides are pinned. That can leave one cell's modulus a fifth too high. The moduli are Voigt's averages, an upper bound. Neighbours are counted within 1.32 times the cation's usual distance to its three nearest anions, and their means are over the cations. The mean bond length averages each kind of bond's median. The formation energy is from the elements' crystals and molecules, with no correction. The electrons' responses are plain r²SCAN's. The spectrum is of independent electrons on a finer mesh, with the empty bands raised by HSE06's shift. Tauc's line is fitted where α is 30,000 to 200,000 per cm, and no gap is given where it ends well below the cells' lowest transitions. The index is at 633 nm, from ε∞ in a finite field, with that spectrum's dispersion.", "check_against_measurements": {"summary": "Against measurements on dense films and bulk glasses of oxides and oxynitrides, this method's mean error, and its root-mean-square error in a change, were: density 1% low and 5% (45 cases); Young's modulus 18% low and 21% (29 cases); index 1% high and 3% (34 cases); dielectric constant κ 3% low and 37% (76 cases); Tauc gap 13% low and 23% (31 cases, and 1 with no value). Over amorphous materials of all sorts, they were 1% high and 2% for 50 bond lengths, and 1% high and 13% for 53 coordination numbers. No formation energy or thermal conductivity was compared.", "properties": {"density": {"bar": "met", "least_change_taken_as_resolved": "12%"}, "Young's modulus": {"bar": "missed, with an error in a change of 21% (23% among films), against a bar of 11% and 64% for predicting no change", "least_change_taken_as_resolved": "26%"}, "refractive index": {"bar": "missed, with an error in a change of 4.1% among films, against a bar of 3.5% and 19% for predicting no change", "least_change_taken_as_resolved": "7%"}, "dielectric constant κ": {"bar": "missed, with an error in a change of 37% (45% among films), against a bar of 15% and 90% for predicting no change", "least_change_taken_as_resolved": "57%"}, "Tauc gap": {"bar": "missed, with an error in a change of 23%, against a bar of 9% and 39% for predicting no change", "least_change_taken_as_resolved": "26%"}, "mean bond length": {"bar": "missed, with an error in a change of 2.7% among films, against a bar of 2% and 22% for predicting no change", "least_change_taken_as_resolved": "4%"}, "mean coordination number": {"bar": "missed, with an error in a change of 13% (15% among films), against a bar of 10% and 69% for predicting no change", "least_change_taken_as_resolved": "17%"}}}, "known_limit": "In the comparison with measurements, five of nine films with much La or Zr had a calculated κ of 1.6 to 1.8 times the measured one, though two of LaLuO₃ had a third too little. So a rise in κ that comes from adding either may not be real.", "atoms_in_the_cell": {"O": 63, "Pb": 11, "Zr": 26}, "density_g_per_cm3": 6.34, "youngs_modulus_gpa": 84.527, "mean_coordination": 5.946, "mean_bond_length_angstrom": 2.212, "formation_energy_ev_per_atom": -3.091, "bulk_modulus_gpa": 63.587, "shear_modulus_gpa": 33.058, "failures": [], "structure_from_the_learned_potential": {"cubic_cell_side_angstrom": 11.451, "positions_angstrom": {"O": [[6.256, 4.292, 10.179], [2.81, 1.156, 10.173], [0.554, 6.493, 4.612], [0.619, 5.78, 0.965], [4.607, 6.804, 3.786], [7.106, 10.704, 7.457], [0.366, 3.272, 2.386], [3.082, 11.315, 6.222], [10.953, 9.468, 5.829], [11.084, 2.889, 8.475], [9.798, 10.886, 8.67], [0.269, 1.085, 10.096], [2.826, 2.414, 1.811], [7.759, 1.968, 4.277], [6.317, 7.518, 6.433], [2.128, 4.916, 3.318], [1.871, 1.786, 7.745], [0.752, 3.466, 11.297], [6.309, 4.233, 5.019], [9.938, 0.781, 6.456], [0.468, 4.656, 6.401], [7.283, 3.692, 2.291], [5.599, 1.194, 2.906], [9.602, 4.159, 11.134], [1.308, 2.449, 4.631], [4.849, 7.359, 10.437], [1.327, 4.899, 9.193], [5.58, 2.096, 0.538], [0.777, 9.155, 2.524], [7.5, 6.292, 3.64], [4.64, 1.199, 8.102], [10.22, 5.679, 8.578], [4.973, 11.296, 10.686], [8.651, 1.799, 0.169], [2.399, 8.834, 4.744], [9.108, 8.283, 7.389], [2.417, 11.35, 3.843], [2.196, 10.039, 9.709], [2.702, 7.61, 2.15], [2.137, 7.78, 10.902], [0.133, 0.767, 1.306], [6.871, 11.13, 1.154], [3.619, 6.146, 8.588], [1.644, 7.73, 7.932], [9.511, 2.407, 2.594], [6.88, 1.522, 9.521], [3.592, 3.531, 9.72], [8.438, 3.336, 8.3], [11.432, 9.79, 0.189], [2.707, 11.083, 1.253], [11.335, 0.005, 3.869], [4.208, 9.553, 8.105], [8.465, 10.699, 4.967], [9.929, 5.146, 3.394], [9.986, 3.202, 5.182], [3.753, 5.159, 0.632], [8.949, 11.446, 2.585], [8.648, 5.355, 6.142], [10.742, 7.229, 10.872], [0.983, 10.857, 7.487], [9.49, 8.669, 2.312], [4.732, 9.702, 2.269], [3.173, 5.86, 5.89]], "Pb": [[4.898, 7.319, 1.509], [10.008, 7.52, 4.974], [7.824, 6.609, 7.974], [11.102, 8.685, 8.937], [3.153, 2.141, 5.92], [7.485, 9.727, 3.075], [8.844, 6.358, 1.809], [5.045, 3.418, 2.751], [5.418, 9.65, 6.236], [6.752, 1.543, 7.164], [7.16, 10.778, 10.24]], "Zr": [[3.025, 11.324, 8.252], [10.65, 10.342, 2.088], [8.249, 4.043, 4.18], [2.018, 4.3, 1.394], [4.836, 1.879, 10.097], [9.031, 10.232, 6.855], [1.891, 5.864, 7.424], [0.218, 4.366, 4.278], [1.444, 1.42, 2.89], [4.883, 0.135, 1.292], [11.13, 5.324, 10.39], [7.555, 1.606, 2.031], [10.038, 4.169, 7.214], [7.937, 3.19, 10.173], [9.531, 1.044, 4.46], [1.233, 10.407, 5.447], [2.811, 9.634, 2.82], [11.131, 0.845, 8.104], [4.529, 5.328, 10.225], [6.049, 6.189, 4.967], [1.407, 11.226, 11.132], [10.495, 2.531, 0.859], [2.535, 6.739, 4.213], [3.302, 8.139, 9.284], [1.604, 2.821, 9.482], [0.813, 7.795, 0.81]]}}, "structure_relaxed_by_dft": {"cubic_cell_side_angstrom": 11.402, "positions_angstrom": {"O": [[6.221, 4.232, 10.09], [2.795, 1.179, 10.134], [0.709, 6.395, 5.052], [0.54, 5.765, 0.977], [4.582, 6.967, 3.755], [7.053, 10.624, 7.47], [0.375, 3.259, 2.359], [3.068, 11.271, 6.213], [10.881, 9.469, 5.858], [10.962, 2.881, 8.569], [9.704, 10.849, 8.665], [0.245, 1.09, 10.107], [2.836, 2.459, 1.802], [7.713, 1.983, 4.249], [6.221, 7.425, 6.455], [2.06, 4.961, 3.303], [1.799, 1.778, 7.706], [0.761, 3.49, 11.225], [6.29, 4.156, 5.223], [9.934, 0.803, 6.44], [0.587, 4.359, 6.434], [7.331, 3.722, 2.29], [5.554, 1.234, 2.869], [9.553, 4.17, 11.059], [1.31, 2.418, 4.582], [4.81, 7.339, 10.358], [1.341, 4.919, 9.084], [5.592, 2.14, 0.533], [0.766, 9.088, 2.528], [7.324, 6.134, 3.759], [4.606, 1.255, 8.037], [10.203, 5.679, 8.484], [4.936, 11.288, 10.606], [8.619, 1.806, 0.146], [2.367, 8.807, 4.732], [9.033, 8.229, 7.294], [2.412, 11.307, 3.857], [2.217, 9.981, 9.709], [2.678, 7.578, 2.103], [2.073, 7.647, 10.774], [0.146, 0.754, 1.305], [6.853, 11.07, 1.152], [3.626, 6.103, 8.456], [1.648, 7.675, 7.815], [9.522, 2.336, 2.564], [6.877, 1.51, 9.444], [3.586, 3.524, 9.613], [8.361, 3.309, 8.163], [0.005, 9.746, 0.194], [2.681, 11.102, 1.304], [11.275, 11.386, 3.863], [4.194, 9.528, 8.066], [8.372, 10.712, 4.969], [9.931, 5.197, 3.473], [9.924, 3.19, 5.168], [3.72, 5.127, 0.584], [8.893, 11.384, 2.585], [8.724, 5.383, 6.142], [10.668, 7.219, 10.786], [0.987, 10.788, 7.532], [9.428, 8.62, 2.29], [4.695, 9.634, 2.175], [3.407, 5.816, 5.779]], "Pb": [[4.915, 7.305, 1.472], [9.956, 7.395, 5.04], [7.81, 6.542, 7.966], [11.084, 8.648, 8.849], [3.183, 2.138, 5.899], [7.432, 9.646, 3.068], [8.692, 6.231, 1.864], [5.031, 3.441, 2.593], [5.4, 9.599, 6.194], [6.737, 1.589, 7.034], [7.145, 10.695, 10.05]], "Zr": [[3.029, 11.277, 8.247], [10.58, 10.277, 2.088], [8.134, 4.091, 4.268], [1.978, 4.325, 1.371], [4.848, 1.907, 10.023], [8.993, 10.198, 6.818], [1.916, 5.819, 7.241], [0.25, 4.29, 4.31], [1.471, 1.396, 2.835], [4.897, 0.128, 1.256], [11.086, 5.325, 10.302], [7.546, 1.605, 2.022], [10.036, 4.105, 7.183], [7.931, 3.179, 10.08], [9.495, 1.068, 4.437], [1.215, 10.385, 5.452], [2.793, 9.606, 2.812], [11.066, 0.844, 8.122], [4.51, 5.308, 10.12], [5.752, 6.081, 5.089], [1.416, 11.201, 11.098], [10.465, 2.512, 0.825], [2.548, 6.749, 4.173], [3.264, 8.082, 9.198], [1.602, 2.845, 9.419], [0.778, 7.766, 0.778]]}}, "run_times": ["melt and quench on the learned potential PET-MAD-S 1.6 (with VASP's single points, to correct its pressure), 6 runs (100 to 102 atoms): 3,357 to 5,413 s each on 4 vCPUs (AMD EPYC, Intel Xeon).", "r²SCAN+rVV10 relaxation in VASP, 6 runs (100 to 102 atoms): 335 to 1,082 s each on 16 vCPUs (AMD EPYC, Intel Xeon).", "r²SCAN response to a field in VASP, 4 runs (100 atoms): 1,357 to 2,713 s each on 16 vCPUs (AMD EPYC, Intel Xeon).", "r²SCAN response to a field in VASP (again, by damped steps, as the Born charges had missed their sum rule), 4 runs (100 atoms): 3,363 to 4,603 s each on 16 vCPUs (AMD EPYC, Intel Xeon).", "r²SCAN+rVV10 force constants in VASP, 4 runs (100 atoms): 366 to 719 s each on 16 vCPUs (AMD EPYC).", "r²SCAN+rVV10 elastic constants in VASP, 6 runs (100 to 102 atoms): 722 to 1,812 s each on 16 vCPUs (AMD EPYC).", "HSE06 levels in VASP, 4 runs (100 atoms): 278 to 522 s each on 16 vCPUs (AMD EPYC, Intel Xeon).", "r²SCAN optical spectrum in VASP, 4 runs (100 atoms): 663 to 1,465 s each on 16 vCPUs (AMD EPYC, Intel Xeon)."]}